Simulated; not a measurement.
{"formula": "Co(BC4N4)2·2H2O", "space_group": "C2", "property": "refractive index and optical absorption", "method": {"name": "r²SCAN+rVV10 by independent particles, moved to HSE06's gap, without excitons, local fields, phonons or spin–orbit coupling", "program": "dft", "known_error": "We have no test on magnets, and in our tests on 54 other crystals with direct gaps over 1.2 eV, it missed the refractive index measured below the gap by 3% on average."}, "notes": ["The onsets share the error of HSE06's gap. In our tests on 44 magnetic insulators of 3d metals, HSE06 missed the measured gap, mostly an edge of absorption, by 0.7 eV on average, and was usually too wide.", "Coordinates of k are in the reciprocal axes of the conventional cell.", "The remaining notes are on the crystal's structure and ground state.", "Without a U, the gap in r²SCAN+rVV10 of a compound with moments on an open d shell can be several times too narrow.", "r²SCAN+rVV10 can choose the wrong magnetic order, or give one to a crystal that really has none."], "caution": "Some of these results are doubtful; see the notes after them.", "values": {"refractive_index_at_long_wavelengths": 1.56, "electronic_permittivity": 2.44, "refractive_index_at_589_nm": 1.58, "refractive_index_at_589_nm_by_polarisation": {"along c": 1.56, "perpendicular to the bc plane": 1.58, "along b": 1.59}, "birefringence_at_long_wavelengths": 0.024, "birefringence_at_589_nm": 0.026, "abbe_number": 59, "onset_of_direct_absorption_at_1_per_μm_eV": 6.04, "onset_above_band_gap_eV": 1.49, "onset_of_direct_absorption_at_10_per_μm_eV": 6.83, "direct_absorption_at_589_nm_per_μm": 0, "efficiency_of_an_ideal_solar_cell_0.5_μm_thick_by_direct_absorption_percent": 0.0}, "structure": {"cell": {"a": 15.045, "b": 12.2, "c": 9.134, "beta": 127.35}, "sites": [["Co", "4c", 0.2484, 0, 0.3772], ["B", "2a", 0, 0.714, 0], ["B", "2b", 0, 0.7811, 0.5], ["B", "4c", 0.0376, 0.251, 0.7837], ["C", "4c", 0.0423, 0.1592, 0.2323], ["C", "4c", 0.0428, 0.3422, 0.3624], ["C", "4c", 0.052, 0.6406, 0.9266], ["C", "4c", 0.0543, 0.8535, 0.6787], ["C", "4c", 0.093, 0.7034, 0.5256], ["C", "4c", 0.0938, 0.7931, 0.1566], ["C", "4c", 0.1107, 0.3026, 0.9833], ["C", "4c", 0.113, 0.198, 0.7358], ["O", "4c", 0.2384, 0.0157, 0.1404], ["O", "4c", 0.2472, 0.9945, 0.5963], ["N", "4c", 0.0917, 0.5892, 0.8743], ["N", "4c", 0.096, 0.9025, 0.8132], ["N", "4c", 0.1066, 0.0961, 0.2559], ["N", "4c", 0.1082, 0.4039, 0.4695], ["N", "4c", 0.1574, 0.6421, 0.5445], ["N", "4c", 0.1574, 0.8573, 0.26], ["N", "4c", 0.1608, 0.3412, 0.1277], ["N", "4c", 0.1649, 0.1562, 0.6973], ["H", "4c", 0.1897, 0.9705, 0.0302], ["H", "4c", 0.1984, 0.5392, 0.8568], ["H", "4c", 0.2209, 0.0544, 0.6327], ["H", "4c", 0.2212, 0.4365, 0.3102]], "relaxed_in": "r²SCAN+rVV10", "starting_structure": "a calculated one from the Open Quantum Materials Database"}, "ground_state": {"method": "r²SCAN+rVV10", "program": "dft", "energy_above_hull_meV_per_atom": 466, "magnetic_order": "ferromagnetic", "kind_of_order_is_decided_in_this_method": false}, "notes_on_the_results": {"notes": ["Every transition is moved up by 2.93 eV, which makes the least direct gap 4.55 eV, as in HSE06. That is also its band gap.", "The transition across r²SCAN+rVV10's least direct gap, at a point near k = (0.62, 0, −0.56), is forbidden or nearly so: its Kane energy 2|p|²/m is under 0.01 eV. No transition at that point up to 3.0 eV higher has a mean Kane energy of 1 eV.", "Direct absorption that is under 1 per μm, but can still matter in a thick piece, begins at the least direct gap of 4.55 eV.", "Some polarisation reaches 1 per μm at 6.02 eV, and at 6.73 eV all of them do, a spread of 0.71 eV. The first polarisation lies along b and the last at 5° from c, 90° apart. In between, the strongest absorption falls back to 1.0 per μm, at 6.65 eV.", "Up to 12 eV, the mean ε₂, smoothed by 0.1 eV, has peaks of 0.94 at 7.0 eV, 0.72 at 7.6 eV, 0.57 at 8.5 eV and 7.4 at 10.6 eV.", "The shift exceeds the gap that it corrects, so the strength of the absorption near the edge is uncertain. Where that absorption is strong, the index is uncertain too, even at long wavelengths. In a magnet one shift for all transitions is crude, and those within an ion's own shell, which colour many such crystals, are missing.", "The remaining notes are on the crystal's structure and ground state.", "The crystal's relaxation began in space group I-42d with 50 atoms in the primitive cell, and didn't keep that symmetry.", "The magnetic order is undecided, since the lowest states are too close to rank with confidence."]}, "run_times": {"this_property": ["HSE06 single point with band energies (50 atoms, 16 k-points, bands at 6 k-points, spin-polarised): 3.6 min on 32 vCPUs (Intel Xeon).", "r²SCAN+rVV10 single point with independent-particle optics (50 atoms, 60 k-points, 269 bands, k·p interpolation between the k-points, spin-polarised): 3.2 min on 16 vCPUs (AMD EPYC).", "r²SCAN+rVV10 single point with independent-particle optics (50 atoms, 60 k-points, 1 k-point for the optics, 80 empty bands, spin-polarised): 4.7 min on 16 vCPUs (Intel Xeon).", "Together these used 4.0 vCPU-hours."]}}